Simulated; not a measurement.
{"formula": "LaScF6", "space_group": "Fm-3m", "property": "band gap", "method": {"name": "HSE06, without phonons or spin–orbit coupling, but for the values that name the coupling", "program": "dft"}, "structure": {"cell": {"a": 8.708}, "sites": [["La", "4a", 0, 0, 0], ["Sc", "4b", 0.5, 0.5, 0.5], ["F", "24e", 0.2682, 0, 0]], "relaxed_in": "r²SCAN", "starting_structure": "a calculated one from the Alexandria database"}, "values": {"band_gap_eV": 9.3, "gap_type": "direct", "valence_top_at": "Γ", "conduction_bottom_at": "Γ", "least_direct_gap_eV": 9.3, "band_gap_with_spin_orbit_eV": 9.24}, "ground_state": {"method": "r²SCAN", "program": "dft", "energy_above_hull_meV_per_atom": 98, "band_gap_eV": 7.58, "magnetic_order": "none"}, "notes_on_the_results": {"notes": ["The gap with spin–orbit coupling is HSE06's, less the 0.06 eV that the coupling takes from the gap in r²SCAN on this structure."], "on_the_method": {"known_error": "In our tests on 19 halides to which it gave over 6 eV, HSE06 was 2 eV narrower than the measured gap on average."}}, "run_times": {"this_property": ["HSE06 single point with band energies (8 atoms, 3×3×3 k-mesh, bands at 3 k-points): 7 s on 16 vCPUs (AMD EPYC).", "r²SCAN+SOC single point with band energies (8 atoms, 4×4×4 k-mesh, with a search for the band edges over many further k-points): 6 s on 16 vCPUs (AMD EPYC).", "Together these used 3.5 vCPU-minutes.", "Of these, the runs added for a study of the band edges with spin–orbit coupling (methods run: r²SCAN+SOC) used 96 vCPU-seconds.", "A calculation may also rest on runs that weren't added for it."]}}